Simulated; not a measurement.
{"material": "amorphous SiO₂/largely crystalline HfO₂ with an oxide layer of 75% Ta and 25% Pr", "family": "dipole layers between amorphous silica and largely crystalline hafnia", "design": {"dopant": "Pr", "codopant": "Ta", "share": 75}, "added_cations_1e14_per_cm2": {"Pr": 1.81, "Ta": 5.44}, "method": "Learned potentials made this structure. NEP89 quenched the two films, and PET-MAD relaxed them, and then, with every mass set to 25 u, melted the middle of the stack at 5000 K, held it at 3200 K for 4.5 ps, cooled it to 1400 K in 9 ps and then to 100 K, and relaxed it. r²SCAN in our DFT code at 500 eV (PAW, Γ point, dipole correction) then relaxed it for up to 12 steps, towards 0.12 eV/Å. Atoms tagged 0 stayed where the potentials put them, and those tagged 2 moved as one body. The undoped stacks' and crystalline oxides' values were calculated beforehand in our DFT code, with the same PAW files. A threshold shift is the vacuum step of a blank, which is the same stack with a layer of HfO₂, less this stack's. The learned potential is poor for open 4f shells, so it melted La in place of Pr, and only the DFT relaxation tells the two apart. There Pr is trivalent, with its 4f electrons held in the core, so their levels are left out of the gap.", "check_against_measurements": "This method missed its check: for six elements, differences between mean shifts were 0.32 V off, where 0.25 was allowed and predicting no change gives 0.44. That supports a large change's direction, and not its size. The other quantities are unchecked. No measured shift was compared for Pr.", "limits": "There is no silicon channel, gate metal or fixed charge, and the layer was put at the interface by hand. The potentials have no explicit long-range electrostatics. PET-MAD's energies favour large dipoles more than r²SCAN's do, so it probably exaggerates differences between layers. The slab's free faces can set its gap. The melt's height is fixed by an assumed volume for each oxide, which the added thickness mostly repeats.", "note": "This is one small glass. Its step scatters from glass to glass by 0.6 to 1.2 V, depending on the layer, so only the mean of many is a prediction. A state's shares are as our DFT code divides it among the atoms, and another division would give other shares.", "caution": "Some of these results are doubtful; see the notes after them.", "zero_of_the_shifts": "The blank only adds HfO₂ to HfO₂, which should shift nothing, yet its vacuum step lies 0.26 ± 0.05 V from that of the stack with no layer, for an unknown cause. So the zero of these shifts is unsure by about that much, and those from the blank were mostly more negative than the measured ones. This layer's mean shift is negative from the blank and positive from the stack with no layer, so the calculation doesn't show which way it moves a threshold.", "threshold_shift_of_all_cells_V": {"mean": -0.26, "standard_error": 0.074, "cells": 127, "mean_from_the_stack_with_no_layer": 0.009}, "r2SCAN": {"vacuum_step_hafnia_less_silica_eV": -3.256, "slab_gap_eV": 2.273, "highest_filled_state_shares": {"O": 0.95, "Si": 0.04, "Hf": 0.0, "Ta": 0.0, "Pr": 0.01}, "lowest_empty_state_shares": {"O": 0.35, "Si": 0.0, "Hf": 0.11, "Ta": 0.53, "Pr": 0.01}, "threshold_shift_V": 1.697, "largest_force_left_eV_per_angstrom": 0.079, "dopants": {"Pr": {"effective_coordination_number": 4.25, "oxygen_bond_angstrom": 2.358, "share_of_its_oxygens_on_Si": 0.38, "share_of_its_oxygens_on_Hf": 0.12}, "Ta": {"effective_coordination_number": 4.72, "oxygen_bond_angstrom": 1.912, "share_of_its_oxygens_on_Si": 0.15, "share_of_its_oxygens_on_Hf": 0.58}}, "Si_O_Si_bridges": 44, "oxygens_on_one_Si": 8, "O_O_bonds": 0}, "structure_from_the_learned_potentials": {"cell_angstrom": [10.5, 10.5, 30.0], "elements": "O O Si O O O O Si Si O O Si O O O Si O O Si Si Si O O Si O O O Si O O Si Si O O O O O Si Si O O O Si Si O O Si O O Si O O O O O O O O O Si O Si Si O O O O Si Si O O Si O Hf O Hf O Hf Hf O O Hf Hf O O O O Hf O O O O O O O Hf O Hf O Hf O Hf O O Hf O O Hf O O O Hf O Hf O O O O O Hf O O O Hf O O O O Hf Hf O Hf Hf Hf O O O Hf O O O O O Hf O Ta Ta O O O O O O O O Ta O Ta Pr O O Ta Pr O O Ta O O O O", "tags": "01110100010100111001001000001100110001001010111011101010000110101111011111221112112122221122211211111212211122222222111112111212122112122221122211111111111111111111111111", "positions_angstrom": [[2.293, 9.936, 7.341], [7.775, 0.75, 10.397], [5.774, 8.073, 12.173], [2.599, 4.979, 11.204], [10.026, 10.475, 7.546], [0.305, 8.013, 13.884], [7.614, 9.796, 6.238], [3.198, 8.731, 6.747], [0.568, 2.601, 8.814], [5.468, 2.596, 12.07], [9.346, 1.275, 5.45], [4.354, 1.664, 11.349], [1.461, 1.271, 8.822], [9.196, 4.045, 5.581], [6.916, 4.775, 12.807], [6.249, 6.132, 9.985], [2.584, 6.591, 13.814], [6.15, 9.936, 8.393], [1.002, 10.329, 8.241], [8.148, 4.792, 11.7], [3.392, 6.002, 7.623], [3.493, 7.612, 7.9], [9.568, 5.06, 12.364], [0.441, 7.893, 5.947], [5.853, 1.203, 6.432], [0.282, 7.858, 7.588], [1.754, 5.787, 7.69], [6.083, 5.442, 6.889], [7.763, 5.908, 10.545], [5.09, 0.447, 10.577], [0.398, 6.431, 8.399], [9.341, 2.633, 6.37], [5.39, 4.909, 10.703], [3.502, 2.64, 10.375], [2.081, 8.043, 5.675], [0.166, 2.857, 7.272], [4.703, 9.292, 6.265], [2.984, 4.142, 9.915], [6.062, 10.117, 6.777], [10.09, 9.16, 5.365], [4.283, 4.545, 13.192], [6.029, 2.026, 8.892], [4.094, 5.998, 13.866], [9.2, 10.286, 6.141], [0.972, 9.399, 9.576], [1.409, 3.797, 9.443], [3.93, 10.246, 13.519], [9.614, 5.577, 7.803], [9.936, 1.945, 11.991], [5.525, 4.202, 12.189], [9.668, 2.336, 9.499], [6.267, 6.156, 8.332], [5.142, 6.979, 13.175], [4.55, 5.86, 6.422], [3.444, 0.971, 12.528], [10.116, 6.56, 5.435], [7.469, 5.895, 6.115], [5.995, 3.833, 6.892], [8.076, 2.392, 7.35], [6.354, 0.593, 9.583], [5.029, 9.42, 12.662], [9.087, 5.544, 6.226], [8.83, 1.993, 10.831], [3.85, 4.76, 8.593], [1.839, 8.087, 11.737], [4.563, 5.746, 15.409], [5.636, 7.524, 10.627], [1.838, 7.987, 13.362], [6.465, 2.39, 7.375], [7.93, 3.336, 11.012], [0.426, 6.8, 9.946], [0.643, 8.273, 10.66], [4.848, 2.459, 19.62], [8.224, 0.525, 20.561], [4.631, 0.493, 22.625], [8.123, 1.755, 24.204], [2.835, 9.814, 20.85], [1.184, 6.003, 20.464], [2.759, 3.288, 19.143], [6.369, 2.906, 24.633], [2.736, 1.837, 20.697], [6.405, 8.613, 18.655], [9.869, 4.34, 23.102], [9.924, 9.773, 20.917], [4.63, 5.743, 22.62], [9.876, 0.464, 24.578], [1.12, 0.498, 22.621], [4.625, 7.002, 24.201], [6.442, 7.27, 20.611], [8.942, 5.432, 16.234], [9.879, 8.156, 24.631], [8.126, 8.471, 22.818], [4.628, 8.47, 22.813], [6.348, 10.276, 20.937], [3.133, 1.904, 17.436], [4.624, 1.755, 24.204], [9.942, 1.853, 20.739], [4.806, 6.054, 20.495], [6.384, 4.621, 20.982], [4.806, 0.569, 16.849], [2.911, 7.089, 20.508], [1.121, 1.755, 24.203], [6.35, 7.191, 16.998], [1.12, 3.222, 22.811], [1.122, 7.006, 24.198], [0.918, 4.407, 19.161], [8.165, 7.219, 18.729], [6.406, 3.319, 18.73], [6.38, 0.464, 24.576], [4.623, 3.217, 22.809], [2.873, 5.713, 24.563], [9.876, 9.592, 23.105], [8.119, 5.748, 22.621], [2.872, 4.336, 23.099], [8.121, 3.221, 22.814], [1.115, 5.746, 22.618], [8.263, 4.509, 18.964], [2.99, 4.581, 20.796], [2.996, 7.307, 17.118], [9.816, 8.435, 19.156], [9.825, 7.028, 20.663], [2.873, 8.153, 24.629], [1.038, 1.953, 18.853], [4.46, 0.661, 20.542], [9.745, 4.503, 20.984], [6.374, 5.713, 24.577], [6.072, 2.15, 17.158], [6.373, 8.155, 24.635], [2.797, 8.427, 18.799], [6.379, 9.588, 23.107], [8.131, 0.497, 22.623], [1.134, 0.634, 20.554], [8.034, 5.936, 20.467], [6.372, 4.34, 23.104], [4.543, 0.356, 14.909], [9.871, 2.907, 24.631], [2.873, 0.464, 24.572], [8.125, 7.003, 24.205], [2.872, 2.904, 24.629], [8.172, 9.781, 19.017], [4.679, 10.057, 18.862], [1.126, 8.472, 22.807], [9.87, 5.714, 24.573], [2.876, 9.588, 23.104], [8.806, 10.224, 13.952], [9.612, 3.701, 15.744], [9.764, 3.297, 19.41], [0.642, 3.736, 14.784], [6.418, 9.823, 16.985], [9.821, 8.701, 11.478], [9.684, 2.916, 17.458], [2.694, 9.262, 13.912], [1.006, 9.93, 18.807], [4.663, 7.48, 18.862], [7.892, 2.126, 19.449], [4.388, 6.109, 17.221], [5.542, 5.171, 18.672], [8.221, 7.134, 16.503], [0.911, 3.758, 12.369], [0.334, 0.755, 16.089], [9.416, 8.512, 17.018], [1.601, 0.701, 17.356], [8.442, 0.46, 16.045], [3.303, 4.683, 17.796], [8.437, 2.551, 15.009], [9.033, 8.597, 13.214], [1.042, 7.369, 18.885], [8.174, 7.63, 14.761], [2.892, 9.874, 17.061], [7.346, 8.269, 12.403]]}, "structure_after_r2SCAN": {"cell_angstrom": [10.5, 10.5, 30.0], "elements": "O O Si O O O O Si Si O O Si O O O Si O O Si Si Si O O Si O O O Si O O Si Si O O O O O Si Si O O O Si Si O O Si O O Si O O O O O O O O O Si O Si Si O O O O Si Si O O Si O Hf O Hf O Hf Hf O O Hf Hf O O O O Hf O O O O O O O Hf O Hf O Hf O Hf O O Hf O O Hf O O O Hf O Hf O O O O O Hf O O O Hf O O O O Hf Hf O Hf Hf Hf O O O Hf O O O O O Hf O Ta Ta O O O O O O O O Ta O Ta Pr O O Ta Pr O O Ta O O O O", "tags": "01110100010100111001001000001100110001001010111011101010000110101111011111221112112122221122211211111212211122222222111112111212122112122221122211111111111111111111111111", "positions_angstrom": [[2.293, 9.936, 7.341], [7.756, 0.754, 10.407], [5.733, 8.084, 12.146], [2.602, 4.972, 11.208], [10.026, 10.475, 7.546], [0.286, 7.928, 13.83], [7.614, 9.796, 6.238], [3.198, 8.731, 6.747], [0.568, 2.601, 8.814], [5.448, 2.566, 12.053], [9.346, 1.275, 5.45], [4.331, 1.664, 11.296], [1.461, 1.271, 8.822], [9.196, 4.045, 5.581], [6.918, 4.715, 12.813], [6.247, 6.136, 9.98], [2.653, 6.655, 13.822], [6.15, 9.936, 8.393], [1.002, 10.329, 8.241], [8.137, 4.786, 11.696], [3.392, 6.002, 7.623], [3.493, 7.612, 7.9], [9.552, 5.059, 12.381], [0.441, 7.893, 5.947], [5.853, 1.203, 6.432], [0.282, 7.858, 7.588], [1.754, 5.787, 7.69], [6.083, 5.442, 6.889], [7.749, 5.944, 10.589], [5.076, 0.434, 10.562], [0.398, 6.431, 8.399], [9.341, 2.633, 6.37], [5.406, 4.898, 10.694], [3.509, 2.648, 10.322], [2.081, 8.043, 5.675], [0.166, 2.857, 7.272], [4.703, 9.292, 6.265], [2.975, 4.152, 9.904], [6.062, 10.117, 6.777], [10.09, 9.16, 5.365], [4.29, 4.54, 13.166], [6.029, 2.026, 8.892], [4.131, 5.996, 13.826], [9.2, 10.286, 6.141], [1.005, 9.398, 9.572], [1.385, 3.798, 9.478], [3.821, 10.269, 13.439], [9.614, 5.577, 7.803], [9.895, 1.936, 11.997], [5.528, 4.172, 12.165], [9.674, 2.318, 9.502], [6.267, 6.156, 8.332], [5.237, 6.961, 13.201], [4.55, 5.86, 6.422], [3.361, 0.987, 12.44], [10.116, 6.56, 5.435], [7.469, 5.895, 6.115], [5.995, 3.833, 6.892], [8.076, 2.392, 7.35], [6.347, 0.591, 9.573], [4.885, 9.373, 12.624], [9.087, 5.544, 6.226], [8.812, 1.991, 10.817], [3.85, 4.76, 8.593], [1.861, 8.075, 11.715], [4.583, 5.677, 15.379], [5.597, 7.514, 10.618], [1.824, 7.99, 13.335], [6.465, 2.39, 7.375], [7.936, 3.357, 10.962], [0.424, 6.794, 9.947], [0.67, 8.266, 10.634], [4.819, 2.504, 19.555], [8.218, 0.497, 20.406], [4.626, 0.399, 22.468], [8.118, 1.661, 24.047], [2.885, 9.747, 20.619], [1.132, 5.892, 20.308], [2.766, 3.244, 19.055], [6.364, 2.812, 24.476], [2.72, 1.759, 20.579], [6.394, 8.821, 18.387], [9.864, 4.247, 22.945], [9.898, 9.696, 20.762], [4.625, 5.649, 22.462], [9.871, 0.37, 24.421], [1.115, 0.404, 22.464], [4.62, 6.908, 24.044], [6.398, 7.148, 20.725], [8.87, 5.379, 16.274], [9.874, 8.062, 24.474], [8.121, 8.377, 22.661], [4.623, 8.376, 22.656], [6.368, 10.165, 20.78], [3.134, 1.947, 17.274], [4.619, 1.661, 24.047], [9.946, 1.777, 20.572], [4.812, 6.059, 20.358], [6.372, 4.491, 20.817], [4.842, 0.724, 16.692], [2.88, 6.984, 20.328], [1.116, 1.662, 24.046], [6.283, 7.318, 16.794], [1.115, 3.128, 22.654], [1.117, 6.912, 24.041], [0.904, 4.34, 18.96], [8.025, 7.292, 18.656], [6.394, 3.399, 18.695], [6.375, 0.371, 24.419], [4.618, 3.123, 22.652], [2.867, 5.619, 24.406], [9.871, 9.499, 22.948], [8.114, 5.654, 22.464], [2.866, 4.242, 22.942], [8.115, 3.127, 22.656], [1.11, 5.652, 22.461], [8.308, 4.498, 18.843], [2.875, 4.487, 20.738], [3.014, 7.249, 17.025], [9.766, 8.376, 18.994], [9.78, 6.959, 20.506], [2.868, 8.059, 24.472], [1.059, 1.869, 18.72], [4.481, 0.661, 20.399], [9.802, 4.435, 20.846], [6.369, 5.619, 24.42], [6.083, 2.276, 17.08], [6.368, 8.061, 24.478], [2.706, 8.343, 18.677], [6.374, 9.494, 22.95], [8.126, 0.404, 22.465], [1.127, 0.552, 20.387], [7.977, 5.924, 20.327], [6.367, 4.246, 22.946], [4.451, 0.435, 14.798], [9.866, 2.813, 24.474], [2.868, 0.37, 24.414], [8.12, 6.909, 24.048], [2.867, 2.811, 24.472], [8.227, 9.887, 18.763], [4.911, 10.306, 18.658], [1.12, 8.379, 22.65], [9.865, 5.62, 24.416], [2.871, 9.495, 22.947], [8.848, 10.138, 13.956], [9.594, 3.716, 15.634], [9.752, 3.241, 19.255], [0.647, 3.745, 14.721], [6.467, 9.925, 16.715], [9.831, 8.704, 11.43], [9.65, 2.807, 17.321], [2.574, 9.331, 13.895], [0.981, 9.851, 18.649], [4.708, 7.636, 18.797], [7.84, 2.158, 19.413], [4.502, 6.18, 17.147], [5.785, 5.35, 18.56], [8.171, 7.104, 16.345], [0.878, 3.73, 12.31], [0.412, 0.678, 15.953], [9.393, 8.433, 16.875], [1.659, 0.662, 17.23], [8.522, 0.512, 15.966], [3.512, 4.746, 17.964], [8.442, 2.565, 14.885], [9.025, 8.548, 13.131], [0.976, 7.281, 18.739], [8.201, 7.41, 14.577], [3.001, 9.852, 17.078], [7.291, 8.402, 12.364]]}, "notes_on_the_results": {"known_limit": "Where our DFT code holds a lanthanide's 4f shell in the core, it uses pslibrary's PAW files with an added f projector. That projector was set by agreement with VASP, so a repeat in VASP isn't wholly independent. "}, "run_times": ["melt and quench of 2 cells with the learned potential PET-MAD, 64 runs (170 atoms): 3,091 to 5,997 s each on 4 vCPUs (AMD EPYC, Intel Xeon).", "r²SCAN relaxation in our DFT code, 128 runs (170 atoms): 136 to 836 s each on 16 vCPUs (AMD EPYC, Intel Xeon).", "HSE06 single point in our DFT code, 4 runs (170 atoms): 491 to 578 s each on 16 vCPUs (AMD EPYC)."]}